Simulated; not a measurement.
{"formula": "NaW2O5(AsO4)", "space_group": "P2_12_12_1", "property": "point defect", "of": {"defect": "As on W's site", "site": ["W", "4a", 0.1116, 0.1091, 0.6547]}, "method": {"name": "HSE06 supercell at one k-point, with the atoms held where r²SCAN left them after a search in PBEsol, and corrected for its size", "program": "VASP 6.6.1, with our DFT code for the band gap and the permittivities, and pydefect 0.10.1 for the correction"}, "notes": ["The remaining notes are on the crystal's structure and ground state.", "The gap in r²SCAN is typically 20 to 30% too narrow, by our tests."], "caution": "Some of these results are doubtful; see the notes after them.", "structure": {"cell": {"a": 4.91, "b": 8.693, "c": 16.613}, "sites": [["Na", "4a", 0.18, 0.0179, 0.3908], ["W", "4a", 0.1116, 0.1091, 0.6547], ["W", "4a", 0.1389, 0.6178, 0.4567], ["As", "4a", 0.1308, 0.2292, 0.2293], ["O", "4a", 0.0131, 0.2709, 0.1381], ["O", "4a", 0.048, 0.7514, 0.8991], ["O", "4a", 0.1048, 0.649, 0.7457], ["O", "4a", 0.1048, 0.7521, 0.1965], ["O", "4a", 0.1295, 0.4466, 0.8708], ["O", "4a", 0.1356, 0.9726, 0.0822], ["O", "4a", 0.1542, 0.2028, 0.9781], ["O", "4a", 0.2195, 0.4987, 0.0285], ["O", "4a", 0.2206, 0.0453, 0.2437]], "relaxed_in": "r²SCAN", "starting_structure": "a calculated one from the Materials Project"}, "values": {"stable_charges": null, "transition_levels": null}, "ground_state": {"method": "r²SCAN", "program": "our DFT code", "energy_above_hull_meV_per_atom": 0, "magnetic_order": "none"}, "notes_on_the_results": {"notes": ["Charges from +3 to −1 were calculated, in a supercell of 104 atoms whose images lie 9.8 Å apart. There, at one mean-value k-point, away from Γ, VASP relaxed 15 defect structures with PBEsol, and then, with r²SCAN, the best at each charge that the defect held. A relaxation stops, often at its first step in the second functional, once it is predicted to gain under 4 meV more in the first or 8 meV in the second, and that gain is counted. One that runs out of steps may have up to 50 meV left. The size correction (after Kumagai and Oba) uses a static permittivity of 14 to 114 by axis. Of two sites it is on the one that is lowest at a charge of −1, by 0.05 eV in PBEsol. Its other charges were started only there, and on another site its levels may differ.", "VASP then ran HSE06 on five of the defect's structures and on the perfect cell, with the atoms held. Those are the states that were stable in r²SCAN or might become so, and the hybrid hasn't tested any other charge. The valence-band top is the perfect cell's highest level, moved by r²SCAN's step from its k-point to the true top, and the gap of 3.2 eV is HSE06's by our DFT code. These values leave out spin–orbit coupling, which narrows the ground state's gap by 0.02 eV.", "Its levels in HSE06 aren't settled, since not every run finished soundly.", "Counting from the valence-band top, the study from r²SCAN's energies, in the same gap, has (+3/+2) at 0.66 eV; (+2/0) at 1.12 eV; (0/−1) at 1.72 eV. Not all of that study's levels are settled.", "These further numbers aren't settled. By HSE06's own states, at +2, +1, 0 and −1, (+2/+1) lies 1.18 eV above the valence-band top, (+1/0) lies 1.23 eV above the valence-band top and (0/−1) lies 1.38 eV below the conduction-band bottom."], "on_the_method": {"known_error": "This sort of defect wasn't checked systematically, but donors' levels deeper than 0.1 eV were 0.3 eV from measured ones on average, and anion vacancies' 0.5 eV."}}, "run_times": {"this_property": ["Our DFT code, r²SCAN single point (52 atoms, 12 k-points): 44 s on 4 vCPUs (AMD EPYC).", "Our DFT code, HSE06 single point (52 atoms, 18 k-points): 5.4 min on 32 vCPUs (AMD EPYC).", "Our DFT code, r²SCAN single point with band energies (52 atoms, 30 k-points, bands at 4 k-points): 25 s on 16 vCPUs (AMD EPYC).", "Our DFT code, r²SCAN DFPT Γ-point phonons, permittivity and Born charges with their ground state (52 atoms, 30 k-points, further k-points of its own for the field's response): 9.4 min on 16 vCPUs (AMD EPYC).", "pydefect, finite-size charge corrections, 19 runs: 2 to 4 s each on 4 vCPUs, summing to 53 s.", "Its runs, timed or not, include those on the perfect crystal, and the semilocal search for the defect's structures."]}}